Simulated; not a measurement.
{"formula": "Y4AuC2", "space_group": "Cmcm", "property": "Mössbauer parameters", "of": {"nucleus": "197Au"}, "method": {"name": "r²SCAN", "program": "dft", "known_error": "Those of linear gold(I) were 11 to 38% too small, and those of square-planar gold(III) up to 1.9 mm/s off, most of all where the measured one is near zero. These runs use the DFT code's usual PAW data, as the ground state did."}, "notes": ["The hyperfine field rests on the calculated magnetic order, leaves out its orbital and dipolar parts, which can be as large, and isn't given as a value. It has hardly been tested at this nucleus, and may be several times off.", "Spin–orbit coupling is left out, which can move the gradients at and beside Au. In our tests it moved some heavy elements' by next to nothing, and Bi's in Bi₂Se₃ by over half.", "The gradients are those of the magnetic state, whose order, uneven filling of the orbitals or slight distortion can give a site a gradient or an asymmetry that the structure's symmetry forbids.", "Where the asymmetry is near 1, the signs and Vzz's axis say little.", "The line was fitted to shifts from −1.47 to +2.45 mm/s, so one outside that range may be further off.", "The remaining notes are on the crystal's structure and ground state.", "r²SCAN can give a metal moments that are too large, or that the real one lacks, and can choose the wrong order."], "caution": "The crystal's structure or ground state is in some doubt; see the notes after the results.", "structure": {"cell": {"a": 3.694, "b": 12.224, "c": 12.95}, "sites": [["Y", "4a", 0, 0, 0], ["Y", "4c", 0, 0.4289, 0.25], ["Y", "8f", 0, 0.2644, 0.6041], ["Au", "4c", 0, 0.1129, 0.25], ["C", "8f", 0, 0.3645, 0.0616]], "relaxed_in": "r²SCAN", "starting_structure": "a calculated one from the Alexandria database"}, "values": {"sites": {"Au": {"isomer_shift_mm_per_s": null, "quadrupole_splitting_mm_per_s": -1.68, "Vzz_1e21_V_per_m2": -14.2, "asymmetry": 0.84, "Vzz_axis": "along c", "contact_hyperfine_field_T": null}}}, "ground_state": {"method": "r²SCAN", "program": "dft", "energy_above_hull_meV_per_atom": 62, "magnetic_order": "antiferromagnetic", "kind_of_order_is_decided_in_this_method": false}, "notes_on_the_results": {"notes": ["The parameters are for atoms at rest. Velocities are for the γ ray of 77.3 keV. The splitting has the sign of eQVzz, for the ground level's tabulated quadrupole moment Q of +547 mb (Stone, IAEA, INDC(NDS)-0833, 2021).", "At Au the isomer shift comes out as +7.62 mm/s.", "At Au, a coarser mesh of k-points changes the quadrupole splitting by 0.16 mm/s.", "At Au the calculation gives a contact hyperfine field of size 44.5 T.", "By Löwdin's projections in the DFT code, Au's d orbitals hold 9.59 electrons, and dxy + dx²−y² − (dxz + dyz)/2 − dz² is −0.01, with z along the axis of Vzz. These counts move charge from anions to cations, so they compare only between sites with like neighbours, and to about 0.03 electron. A positive imbalance makes Vzz more positive, but uneven p orbitals, which aren't counted, often outweigh it.", "The isomer shift is against a source in Pt, from the density at the nucleus by a straight line that is fitted to the measured shifts of 12 sites. It misses those by nearly a fifth of their range, so the shift isn't given as a value.", "The remaining notes are on the crystal's structure and ground state.", "The magnetic order is undecided, since the lowest states are too close to rank with confidence."]}, "run_times": {"this_property": ["r²SCAN single point with electric field gradients (28 atoms, 180 k-points, spin-polarised): 1.8 min on 16 vCPUs (Intel Xeon).", "r²SCAN single point with electric field gradients on a coarser k-mesh as a check (28 atoms, 108 k-points, spin-polarised): 2.0 min on 16 vCPUs (Intel Xeon).", "r²SCAN single point (28 atoms, 162 k-points, spin-polarised): 3.2 min on 16 vCPUs (AMD EPYC).", "Together these used 1.9 vCPU-hours."]}}